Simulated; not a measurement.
{"formula": "Rb2KScF6", "space_group": "I4/m", "property": "spin–orbit splittings at the band edges", "method": {"name": "r²SCAN with spin–orbit coupling", "program": "dft", "known_error": "In our tests on 11 semiconductors with no atom heavier than tellurium, r²SCAN's split-off energies were typically 5% under the measured ones (in Carrier and Wei, arXiv:cond-mat/0403409), while its gaps are usually too narrow, and its spin splittings have had only one test against measurement (Sakano et al., arXiv:1205.3005)."}, "notes": ["The bands, and so the gap, were made self-consistent with spin–orbit coupling, with no atom moved.", "The crystal has an inversion, which with time reversal keeps every level twofold, so no band's spins are split.", "Coordinates of k are in the reciprocal axes of the conventional cell.", "The remaining notes are on the crystal's structure and ground state.", "The gap of a halide in r²SCAN is typically 25 to 35% too narrow, by our tests."], "structure": {"cell": {"a": 6.298, "c": 9.151}, "sites": [["Rb", "4d", 0, 0.5, 0.25], ["K", "2a", 0, 0, 0], ["Sc", "2b", 0, 0, 0.5], ["F", "4e", 0, 0, 0.2789], ["F", "8h", 0.2239, 0.3379, 0]], "relaxed_in": "r²SCAN", "starting_structure": "a measured one from the Crystallography Open Database"}, "values": {"r²SCAN_gap_without_the_coupling_eV": 7.55, "r²SCAN_gap_with_the_coupling_eV": 7.55, "valence_top_at": "zone-boundary point k = (0.5, 0, 0.5)", "conduction_bottom_at": "Γ", "valence_spin_splitting_meV": 0, "valence_spin_splitting_coefficient_α_eV_Å": 0, "conduction_spin_splitting_meV": 0, "conduction_spin_splitting_coefficient_α_eV_Å": 0}, "ground_state": {"method": "r²SCAN", "program": "dft", "energy_above_hull_meV_per_atom": 0, "magnetic_order": "none"}, "notes_on_the_results": {"notes": ["Without the coupling, neither edge is a threefold level that lies clear of the other bands, so no split-off energy is given."]}, "run_times": {"this_property": ["r²SCAN+SOC single point with band energies (10 atoms, 4×4×4 k-mesh, with a search for the band edges over many further k-points): 7 s on 16 vCPUs (AMD EPYC)."]}}